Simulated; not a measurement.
{"formula": "Pt4GaSn", "space_group": "P4/mmm", "property": "Bader charges", "method": {"name": "r²SCAN, with Bader's analysis of the density", "program": "our DFT code", "known_error": "In our tests on over 100 crystals, our DFT code's and VASP's mean charges of an element differed by 0.01 e in the median, and by about 0.3 e at most, in perchlorates, where our DFT code's match a calculation with all the electrons."}, "notes": ["A Bader charge is not an oxidation state: in a salt it's usually smaller, and in an alloy it also counts how the atoms share the space.", "Our own script averages the atoms' charges, and gives any maximum of the density on a bond between two like atoms of a non-metal or metalloid to those atoms.", "Electrons between the atoms, as in an electride, count as an atom's unless the density has a maximum there.", "The values leave out spin–orbit coupling."], "structure": {"cell": {"a": 3.957, "c": 6.876}, "sites": [["Pt", "4i", 0, 0.5, 0.2312], ["Ga", "1a", 0, 0, 0], ["Sn", "1d", 0.5, 0.5, 0.5]], "relaxed_in": "r²SCAN", "starting_structure": "a calculated one from the Alexandria database"}, "values": {"mean_charges_e": {"Pt": -0.53, "Ga": 0.94, "Sn": 1.18}, "mean_basin_volumes_Å3": {"Pt": 20.6, "Ga": 10.0, "Sn": 15.2}}, "ground_state": {"method": "r²SCAN", "program": "our DFT code", "energy_above_hull_meV_per_atom": 56, "magnetic_order": "none"}, "run_times": {"this_property": ["Our DFT code, r²SCAN single point with Bader charges (6 atoms, 810 k-points): 11 s on 4 vCPUs (AMD EPYC)."]}}